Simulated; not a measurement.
{"formula": "Li3Cu4SnO8", "space_group": "C2/m", "property": "orbital make-up of the electronic states", "method": {"name": "r²SCAN, with Löwdin's projections of the states", "program": "our DFT code", "known_error": "In our tests on 61 crystals, our DFT code and VASP agreed within 0.05 eV on a centre and 1 point on a share nine times in ten, but another choice of orbitals often changes a share by 10 to 60% of itself, and typically moves a centre by 0.1 eV, or by 0.3 for an early metal's d and 0.7 for a metal's p."}, "notes": ["Our DFT code projects the states on free atoms' orbitals, made orthogonal by Löwdin's method, and our own script averages over energy, so counts and shares are approximate.", "A shell's centre is the mean energy of the middle 80% of its filled states, over all its element's atoms, and its marks are the means around their 10% and 90% points. Its count includes its share of the bonds, so a formally empty shell has one too.", "What a shell has below the lowest energy that is counted, as in the 2s bands of N, O and F, is left out, so its count can be short.", "Energies are from the Fermi level, and states are counted down to −12 eV, or −17 for Sn 5s. A shell may have gaps between its marks, so its centre is a mean and needn't be a level. Weight in a distant band can pull a mark far out, and the centre too.", "Densities of states are of both spins, and are converged to about 5%, except beside narrow peaks and in dips. Those at the Fermi level are averaged over about 0.1 eV, so beside a steep edge they take in its tail.", "The rest of the states lies in shells that aren't named, such as most elements' outer s, or in no orbital, as between the atoms. Most metals' empty p shells aren't projected on, so their neighbours' counts and shares take in part of that weight.", "These states are calculated without spin–orbit coupling, which would split Sn 5p.", "The remaining notes are on the crystal's structure and ground state.", "Without a U, r²SCAN can turn an insulating oxide or halide with moments into a metal.", "r²SCAN can give a metal moments that are too large, or that the real one lacks, and can choose the wrong order."], "caution": "The crystal's structure or ground state is in some doubt; see the notes after the results.", "structure": {"cell": {"a": 10.945, "b": 5.725, "c": 5.731, "beta": 120.13}, "sites": [["Li", "2a", 0, 0, 0], ["Li", "4f", 0.25, 0.25, 0.5], ["Cu", "2b", 0, 0.5, 0], ["Cu", "2c", 0, 0, 0.5], ["Cu", "4e", 0.25, 0.25, 0], ["Sn", "2d", 0, 0.5, 0.5], ["O", "4i", 0.2025, 0, 0.7374], ["O", "4i", 0.28, 0, 0.2507], ["O", "8j", 0.0257, 0.2639, 0.2588]], "relaxed_in": "r²SCAN", "starting_structure": "a calculated one from the Materials Project"}, "values": {"filled_shells": {"Cu 3d": {"electrons_per_atom": 9.2, "centre_eV": -2.75, "lower_mark_eV": -5.3, "upper_mark_eV": -1.2}, "Sn 5s": {"electrons_per_atom": 0.6, "centre_eV": -7.48, "lower_mark_eV": -8.0, "upper_mark_eV": -3.9}, "Sn 5p": {"electrons_per_atom": 0.9, "centre_eV": -5.38, "lower_mark_eV": -6.4, "upper_mark_eV": -2.5}, "O 2p": {"electrons_per_atom": 5.1, "centre_eV": -3.72, "lower_mark_eV": -6.2, "upper_mark_eV": -1.3}}, "states_at_the_fermi_level_per_eV_per_atom": 0.11, "mean_states_per_eV_per_atom_in_ranges_from_the_fermi_level": {"−1.5 to 0 eV": 0.48, "−0.3 to 0 eV": 0.19, "0 to 0.3 eV": 0.13, "0 to 1.5 eV": 0.19}, "shares_at_the_fermi_level_percent": {"O 2p": 56, "Cu 3d": 40, "the rest": 4}, "states_at_the_fermi_level_per_eV_per_atom_of_its_element": {"Cu 3d": 0.18, "Sn 5s": 0.0, "Sn 5p": 0.004, "O 2p": 0.13}}, "ground_state": {"method": "r²SCAN", "program": "our DFT code", "energy_above_hull_meV_per_atom": 53, "magnetic_order": "antiferromagnetic", "kind_of_order_is_decided_in_this_method": false}, "notes_on_the_results": {"notes": ["Within 1.5 eV of the Fermi level the density of states, per eV and atom and averaged over about 0.1 eV, is highest (0.95) at the lower end of that range. Within 1.5 eV of the Fermi level it is lowest (0.046) at +0.45 eV.", "The remaining notes are on the crystal's structure and ground state.", "The magnetic order is undecided, since the lowest states are too close to rank with confidence.", "In its magnetic order, a distortion shifts atoms by up to 0.01 Å, which is averaged out in the structure that is given."]}, "run_times": {"this_property": ["Our DFT code, r²SCAN single point with density of states (32 atoms, 144 k-points, 1,008-point k-mesh for the density of states, spin-polarised): 16 min on 16 vCPUs (Intel Xeon)."]}}